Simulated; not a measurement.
{"formula": "Sr8MgCu2", "space_group": "C2/m", "property": "relaxed structure and formation energy", "method": {"name": "r²SCAN", "program": "dft", "known_error": "On alloys and other crystals with few anions or none in our tests, it missed measured formation enthalpies by 0.05 eV per atom and volumes by 1.5% on average. Its competing phases and elements may have used any of our builds. Put on one zero, their energies agreed within 0.13 meV per atom in nine of ten, but about one magnetic run in fifty ended in another state."}, "notes": ["A learned potential took the relaxation's first steps, and DFT finished it. No distortion of lower symmetry was looked for, except any that an order of spins or orbitals brings, so the crystal may be unstable against one.", "The hull is built from a list of measured and predicted phases of these elements, in the same method. Most of those were relaxed by a learned potential and then loosely by DFT, which in a few left the potential's cell as it was.", "In our tests the cohesive energies of 22 transition metals missed by 0.4 eV per atom on average, and a compound carries its elements' errors in proportion.", "The states at the Fermi level are averaged over about 0.1 eV.", "A label such as Sr1 counts that element's sites, in the structure's order.", "The formation energy is relative to fcc Sr (ferromagnetic in r²SCAN, unlike the real metal; the moments lower that metal by about 8 meV per Sr atom), hcp Mg and fcc Cu.", "Our list of phases has no other structure of this formula, so none was compared."], "values": {"formation_energy_eV_per_atom": 0.064, "energy_above_hull_meV_per_atom": 107, "cohesive_energy_eV_per_atom": 2.11, "band_gap_eV": 0.0, "states_at_fermi_level_per_eV_per_atom": 0.88, "unenhanced_sommerfeld_coefficient_mJ_per_K2_per_mol_of_atoms": 2.09, "density_g_per_cm3": 3.11, "volume_Å3_per_atom": 41.33, "magnetic_order": "none", "dimensions_of_bonding": 3, "is_polar": false, "nearest_neighbours_Å": {"Sr–Cu": 3.28, "Sr–Mg": 3.62}, "neighbours": {"Sr1": "2 Cu at 3.31 Å, 1 Mg at 3.62 Å and 8 Sr at 3.95 to 4.20 Å", "Sr2": "2 Cu at 3.37 Å (108° apart), 1 Mg at 3.73 Å and 8 Sr at 3.91 to 4.34 Å", "Sr3": "2 Cu at 3.28 and 3.35 Å (109° apart), 8 Sr at 3.83 to 4.34 Å and 2 Mg at 4.11 and 4.24 Å", "Mg": "12 Sr at 3.62 to 4.24 Å [cuboctahedron]", "Cu": "8 Sr at 3.28 to 3.37 Å [square antiprism]"}, "lowest_mixture_of_other_formulas": [{"formula": "Sr", "share_of_atoms": 0.5}, {"formula": "SrCu", "space_group": "P6_3/mmc", "share_of_atoms": 0.364, "formation_energy_eV_per_atom": -0.076, "structure_is_from": "the Materials Project"}, {"formula": "SrMg2", "space_group": "P6_3/mmc", "share_of_atoms": 0.136, "formation_energy_eV_per_atom": -0.111, "structure_is_from": "the Materials Project"}], "energy_above_that_mixture_meV_per_atom": 107}, "structure": {"cell": {"a": 10.097, "b": 14.653, "c": 6.327, "beta": 103.76}, "sites": [["Sr", "4g", 0, 0.2471, 0], ["Sr", "4i", 0.3787, 0, 0.2019], ["Sr", "8j", 0.1948, 0.1323, 0.5879], ["Mg", "2a", 0, 0, 0], ["Cu", "4h", 0, 0.3142, 0.5]], "relaxed_in": "r²SCAN", "before_relaxation": {"source": "a calculated one from the Alexandria database", "space_group": "C2/m", "cell": {"a": 10.02, "b": 14.792, "c": 6.334, "beta": 104.28}, "sites": [["Sr", "4g", 0, 0.2444, 0], ["Sr", "4i", 0.3799, 0, 0.1982], ["Sr", "8j", 0.1973, 0.1311, 0.5857], ["Mg", "2a", 0, 0, 0], ["Cu", "4h", 0, 0.3126, 0.5]]}}, "notes_on_the_results": {"notes": ["The relaxation ended with a net 0.15 μB in its cell of 11 atoms, which counts as only a trace, so the final run had no spin."]}, "run_times": {"relaxation_and_ground_state": ["The learned potential PET-MAD, first guess at the structure, which DFT may not use (11 atoms): 10 s on 4 vCPUs (AMD EPYC).", "r²SCAN single point, 2 runs (11 atoms): 21 s (80 k-points, light settings) and 58 s (24 k-points, spin-polarised) on 4 vCPUs (Intel Xeon).", "r²SCAN single point (11 atoms, 80 k-points, spin-polarised, light settings): 9 s on 16 vCPUs (AMD EPYC).", "r²SCAN relaxation, 3 runs (11 atoms): from 16 s (200 k-points, 2 steps) to 1.7 min (96 k-points, spin-polarised, 7 steps) on 16 vCPUs (AMD EPYC), summing to 3.4 min.", "r²SCAN single point with band energies (11 atoms, 120 k-points, bands at 180 k-points): 16 s on 16 vCPUs (AMD EPYC).", "Together these used 67 vCPU-minutes."]}}